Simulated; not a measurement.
{"formula": "RbSrTiBr6", "space_group": "Cc", "property": "orbital make-up of the electronic states", "method": {"name": "r²SCAN+U+rVV10 (U = 1.4 eV on Ti), with Löwdin's projections of the states", "program": "our DFT code", "known_error": "In our tests on eleven compounds of Cr to Ni, VASP's U, which acts on other orbitals than our DFT code's, gave the d states 1 to 9 points more of the valence edge, in one made the lowest empty state another band's, and moved the d states' centre up by up to 0.4 eV and the anion's p down by up to 0.6 in the five where those were compared, while another choice of orbitals often changes a share by 10 to 60% of itself."}, "notes": ["Our DFT code projects the states on free atoms' orbitals, made orthogonal by Löwdin's method, and our own script averages over energy, so counts and shares are approximate.", "A shell's centre is the mean energy of the middle 80% of its filled states, over all its element's atoms, and its marks are the means around their 10% and 90% points. Its count includes its share of the bonds, so a formally empty shell has one too.", "Energies are from the valence-band top, and states are counted down to −17 eV. A shell may have gaps between its marks, so its centre is a mean and needn't be a level. Weight in a distant band can pull a mark far out, and the centre too.", "The U lowers the filled states of the shell that it acts on and raises the empty ones, so these figures depend on its size.", "The shares of the highest filled and the lowest empty state are means over any states that are degenerate with them. Those within 0.3 eV can differ, since a flatter band nearby can outweigh that state.", "The rest of the states lies in shells that aren't named, such as most elements' outer s, or in no orbital, as between the atoms. Most metals' empty p shells aren't projected on, so their neighbours' counts and shares take in part of that weight.", "The empty d shell of Sr is projected on for the shares, and not for the counts.", "The d shell of Sr is wide enough to take in part of the neighbours' states, so its weight in the filled states can be too high.", "These states are calculated without spin–orbit coupling, which would split Br 4p and Rb 4p.", "The remaining notes are on the crystal's structure and ground state.", "In our tests on five chlorides and bromides, the gap in r²SCAN with a U was up to 1.5 eV too narrow.", "r²SCAN+U+rVV10 can choose the wrong magnetic order, or give one to a crystal that really has none.", "A U can give moments to a compound with one d electron that really has none, as it does the metal SrVO₃, and VO₂, whose ions really pair.", "With a U, an order of the d orbitals can distort a crystal far more than it really does."], "caution": "The crystal's structure or ground state is in some doubt; see the notes after the results.", "structure": {"cell": {"a": 7.247, "b": 12.765, "c": 12.229, "beta": 90.4}, "sites": [["Rb", "4a", 0, 0.0004, 0], ["Sr", "4a", 0.003, 0.3346, 0.3039], ["Ti", "4a", 0.004, 0.3326, 0.8573], ["Br", "4a", 0.086, 0.1648, 0.7431], ["Br", "4a", 0.2023, 0.4569, 0.7397], ["Br", "4a", 0.2061, 0.129, 0.2417], ["Br", "4a", 0.2728, 0.2774, 0.9835], ["Br", "4a", 0.2862, 0.2717, 0.4851], ["Br", "4a", 0.4521, 0.004, 0.482]], "relaxed_in": "r²SCAN+U+rVV10 (U = 1.4 eV on Ti)", "starting_structure": "a calculated one from the Alexandria database"}, "values": {"filled_shells": {"Rb 4p": {"electrons_per_atom": 6.0, "centre_eV": -10.06, "lower_mark_eV": -10.1, "upper_mark_eV": -10.0}, "Ti 3d": {"electrons_per_atom": 2.4, "centre_eV": -2.12, "lower_mark_eV": null, "upper_mark_eV": -0.1}, "Br 4p": {"electrons_per_atom": 5.6, "centre_eV": -2.41, "lower_mark_eV": -3.7, "upper_mark_eV": -1.3}}, "shares_within_0.3_eV_of_the_valence_band_top_percent": {"Ti 3d": 73, "Br 4p": 25, "Sr 4d": 1, "the rest": 2}, "shares_within_0.3_eV_of_the_conduction_band_bottom_percent": {"Ti 3d": 87, "Br 4p": 10, "Sr 4d": 1, "the rest": 2}, "shares_of_the_highest_filled_state_percent": {"Ti 3d": 70, "Br 4p": 28, "Sr 4d": 1, "the rest": 1}, "shares_of_the_lowest_empty_state_percent": {"Ti 3d": 86, "Br 4p": 9, "Sr 4d": 1, "the rest": 3}, "other_spins_edge_below_the_valence_band_top_eV": 1.07, "other_spins_edge_above_the_conduction_band_bottom_eV": 0.67, "top_and_bottom_have_opposite_spins": false}, "ground_state": {"method": "r²SCAN+U+rVV10", "program": "our DFT code", "energy_above_hull_meV_per_atom": 43, "magnetic_order": "ferromagnetic", "kind_of_order_is_decided_in_this_method": false}, "notes_on_the_results": {"notes": ["Part of Ti 3d lies far down, among the s bands, which pull its lower mark down to −5.5 eV, so that isn't given as a value.", "The highest energy at which Rb 4p holds most of the states is −9.98 eV, and the next band begins 5.55 eV above that.", "The remaining notes are on the crystal's structure and ground state.", "The crystal's relaxation moved far from the starting structure.", "The crystal's relaxation began in space group P-31c with 18 atoms in the primitive cell, and didn't keep that symmetry.", "The magnetic order is undecided, since the lowest states are too close to rank with confidence. The spins lie 7.2 Å or more apart and hardly couple, so they would be paramagnetic at all but the lowest temperatures.", "The gap depends on the order: in r²SCAN+U+rVV10 and on the same k-points, another state, with opposed spins and no net moment, has a gap that is 0.07 eV wider.", "The electrons with a U may settle in several states, and this is the lowest that a search found in this cell."]}, "run_times": {"this_property": ["Our DFT code, r²SCAN+U+rVV10 single point with density of states, 2 runs (18 atoms, 48 k-points, 405-point k-mesh for the density of states, spin-polarised): 4.5 to 4.9 min each on 16 vCPUs (Intel Xeon).", "Of these, the runs added for the analysis of the shells (methods run: r²SCAN+U+rVV10) used 71 vCPU-minutes.", "Of these, the runs added for the analysis of the band edges (methods run: r²SCAN+U+rVV10) used 78 vCPU-minutes.", "A calculation may also rest on runs that weren't added for it."]}}